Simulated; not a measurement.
{"subject": "Segregation of Al in place of Co to the Σ11 (113)[1-10] symmetric tilt boundary of CoSi2 (fluorite)", "series": ["Guests in place of Co at the Σ11 (113)[1-10] symmetric tilt boundary of CoSi2 (fluorite), in which the guest changes", "Al in place of Co at the grain boundaries of CoSi2 (fluorite), in which the boundary changes"], "method": "Plane-wave PAW r²SCAN, at a cutoff of 510 eV, with no spin–orbit coupling, zero-point energy or entropy. The periodic cell has 180 sites and one guest for every 0.94 nm² of the boundary, 8.4 Å from its images. Its size is fixed, and its second boundary, whose atoms are held, is 12.1 Å away. The learned potential PET-MAD proposed forms at the boundary from 65 starts. r²SCAN relaxed 9 of those forms, mostly the likeliest to be lowest. The perfect crystal, in a cell of 96 sites, was searched likewise. Throughout, the perfect crystal included, the guest replaces one Co atom. It may prefer another sort of site, which isn't compared here. A guest beside a vacancy wasn't tried, and a large one may lie lower there. Relaxations ran to 0.015 eV/Å, looser than the program's default, on 4 k-points with a Gaussian smearing of 0.25 eV. Each energy is a single point on 25 k-points, at a smearing of 0.15 eV, with a search for lower electronic states, extrapolated to no smearing. In those the program solves a few k-points and interpolates to the rest, which isn't its default, and the search's trials take a coarser mesh. The other cells' meshes are about as dense. The other methods are such single points on r²SCAN's lowest structures, scaled to their own volume of CoSi2: PBEsol (390 eV, lengths × 0.9993) and RPBE (390 eV, lengths × 1.0144). Neighbours are an element's atoms up to 1.25 times as far as its nearest. A Bader charge is left out where the program warned that the basins are ill-defined. A segregation energy is a form's energy less that of the guest's lowest form in the perfect crystal, so a negative one means that the boundary binds it. Whether the guest would dissolve or precipitate isn't tested.", "known_errors": "In our tests on 6 cases in conducting compounds, twice the area moved the lowest segregation energy by 0.03 eV on average (3% of the mean size, and at most 0.05 eV), and the change in the work of separation by 0.02 eV on average (2% of the mean size, and at most 0.03 eV). Harder searches on other potentials found a form over 0.05 eV lower, in the bulk or at the boundary, in 1 of 20 random cases, and on the faces in 1 of 20. The wider cells were of NiAl, RuAl and TiN, the searches were in those, ZrN and TaN, and neither had a silicide or an antisite. ", "lab_check": "Too few measurements could be compared to pass or fail our segregation energies in conducting compounds. Against the only one, a loosely measured free energy in NiAl, r²SCAN bound the guest too strongly, by 438% of the measured size.", "clean_boundary": {"method": "r²SCAN", "crystal": "fluorite", "sigma": 11, "disorientation_deg": 50.48, "energy_J_m2": 1.024, "excess_volume_A": 0.06, "work_of_separation_J_m2": 3.26, "roomiest_hole_radius_A": 2.29, "roomiest_hole_radius_in_the_bulk_A": 2.3, "repeat_in_coincidence_cells": 2, "found_by": "A search of 2,272 trials on interatomic potentials, ranked by the learned PET-MAD, varied the grains' slide, the boundary's number of atoms and its repeat, at the crystal's composition. r²SCAN relaxed the lowest candidates, and this is the lowest of those that ended soundly, or the simplest that ties with it."}, "in_the_perfect_crystal": [{"form": "in place of Co", "r²SCAN": {"site_without_the_guest": {"neighbours": "8 Si at a mean 2.30 Å", "Voronoi_volume_A3": 10.6}, "guest_to_neighbours_A": {"Si": [2.48, 2.48, 2.48, 2.48, 2.48, 2.48, 2.48, 2.48]}, "guest_Voronoi_volume_A3": 13.2, "largest_move_of_the_host_A": 0.18, "guest_Bader_charge_e": 1.88}}], "at_the_boundary": [{"form": "in place of Co, on the plane", "such_places_per_nm2": 2.13, "r²SCAN": {"site_without_the_guest": {"neighbours": "9 Si at a mean 2.47 Å and 1 Co at a mean 2.73 Å", "Voronoi_volume_A3": 12.2}, "guest_to_neighbours_A": {"Co": [2.5], "Si": [2.51, 2.57, 2.58, 2.61, 2.66, 2.67, 2.68, 2.75, 2.77]}, "guest_Voronoi_volume_A3": 14.7, "largest_move_of_the_host_A": 0.27, "segregation_energy_eV": -0.89}}, {"form": "in place of Co, 1.3 Å from the plane", "such_places_per_nm2": 2.13, "r²SCAN": {"site_without_the_guest": {"neighbours": "7 Si at a mean 2.35 Å and 5 Co at a mean 2.65 Å", "Voronoi_volume_A3": 10.9}, "guest_off_that_site_A": 0.32, "guest_to_neighbours_A": {"Si": [2.45, 2.5, 2.51, 2.53, 2.54, 2.55, 2.69], "Co": [2.55, 2.6, 2.66, 2.74, 2.78]}, "guest_Voronoi_volume_A3": 13.0, "largest_move_of_the_host_A": 0.39, "segregation_energy_eV": -0.75}}, {"form": "in place of Co, on the plane (the roomiest site)", "such_places_per_nm2": 2.13, "r²SCAN": {"site_without_the_guest": {"neighbours": "9 Si at a mean 2.48 Å and 1 Co at a mean 2.73 Å", "Voronoi_volume_A3": 12.2}, "guest_to_neighbours_A": {"Co": [2.5], "Si": [2.53, 2.57, 2.58, 2.61, 2.61, 2.65, 2.66, 2.79, 2.79]}, "guest_Voronoi_volume_A3": 14.6, "largest_move_of_the_host_A": 0.28, "segregation_energy_eV": -0.74}}, {"form": "in place of Co, 3.6 Å from the plane", "such_places_per_nm2": 2.13, "r²SCAN": {"site_without_the_guest": {"neighbours": "8 Si at a mean 2.33 Å and 1 Co at a mean 2.54 Å", "Voronoi_volume_A3": 10.6}, "guest_to_neighbours_A": {"Co": [2.31], "Si": [2.46, 2.47, 2.49, 2.53, 2.54, 2.62, 2.66, 2.66]}, "guest_Voronoi_volume_A3": 13.6, "largest_move_of_the_host_A": 0.43, "guest_Bader_charge_e": 1.99, "segregation_energy_eV": -0.29}}, {"form": "in place of Co, 3.5 Å from the plane", "such_places_per_nm2": 2.13, "r²SCAN": {"site_without_the_guest": {"neighbours": "8 Si at a mean 2.31 Å", "Voronoi_volume_A3": 10.8}, "guest_to_neighbours_A": {"Si": [2.47, 2.48, 2.48, 2.48, 2.49, 2.53, 2.53, 2.59]}, "guest_Voronoi_volume_A3": 13.7, "largest_move_of_the_host_A": 0.28, "guest_Bader_charge_e": 1.93, "segregation_energy_eV": 0.17}}, {"form": "in place of Co, 3.5 Å from the plane", "such_places_per_nm2": 2.13, "r²SCAN": {"site_without_the_guest": {"neighbours": "8 Si at a mean 2.31 Å", "Voronoi_volume_A3": 10.7}, "guest_to_neighbours_A": {"Si": [2.46, 2.46, 2.49, 2.51, 2.51, 2.52, 2.52, 2.56]}, "guest_Voronoi_volume_A3": 13.7, "largest_move_of_the_host_A": 0.27, "guest_Bader_charge_e": 1.92, "segregation_energy_eV": 0.21}}, {"form": "off its site, 0.8 Å from the plane, with one Co site (the tightest) left empty 3.0 Å away", "such_places_per_nm2": 2.13, "r²SCAN": {"site_without_the_guest": {"neighbours": "8 Si at a mean 2.30 Å and 1 Co at a mean 2.62 Å", "Voronoi_volume_A3": 10.3}, "guest_off_that_site_A": 2.99, "guest_to_neighbours_A": {"Co": [2.45, 2.54, 2.75, 2.96], "Si": [2.47, 2.51, 2.51, 2.56, 2.62, 2.71, 2.92, 2.98]}, "guest_Voronoi_volume_A3": 13.7, "largest_move_of_the_host_A": 0.31, "guest_Bader_charge_e": 2.07, "segregation_energy_eV": 0.71}}], "lowest_form": {"segregation_energy_eV": {"r²SCAN": -0.89, "PBEsol": -0.92, "RPBE": -0.83}, "agreement": "The methods agree on the sign. In r²SCAN, PBEsol and RPBE the boundary binds the guest. They span 0.09 eV, or 10% of the largest."}, "cohesion": {"method": "The cell is parted at the weakest cut that was found for the clean boundary (others may be as weak) by 13 Å of vacuum, with a dipole correction, and relaxed. The change in the work of separation is the guest's energy on the faces less that in its lowest form at the boundary (Rice and Wang's measure), so a positive one strengthens it and a negative one embrittles it. This is ideal brittle parting, with no plasticity, and it matters only as far as the guest gathers there. r²SCAN relaxed 4 of the potential's forms on the faces.", "lab_check": "Too few measurements could be compared to pass or fail our changes to cohesion in conducting compounds. r²SCAN had the right sign for 0 of 2 guests that mechanical tests find to strengthen NiAl's boundaries, or for 2 of 2 with the guest left where the cut finds it. No other compound was checked.", "doubts": ["Some of these results are doubtful; see the notes after them."], "with_the_guest_in_its_lowest_form_on_or_just_under_either_face": {"form": "in place of Co, in the outermost plane of a face that ends in Co and Si", "r²SCAN": {"site_without_the_guest": {"neighbours": "5 Si at a mean 2.28 Å"}, "guest_off_that_site_A": 0.42, "guest_to_neighbours_A": {"Si": [2.5, 2.52, 2.59, 2.6, 2.62]}, "largest_move_of_the_host_A": 0.35, "guest_Bader_charge_e": 1.54, "change_in_work_function_eV": -0.18, "segregation_energy_eV": -2.36}, "change_in_work_of_separation_eV_per_guest": {"r²SCAN": -1.48, "PBEsol": -1.48, "RPBE": -1.19}, "at_this_coverage": {"r²SCAN": {"J_m2": -0.25, "percent_of_the_clean_work": -7.8}}, "agreement": "The methods agree on the sign. In r²SCAN, PBEsol and RPBE it lowers the work of separation of the boundary. They span 0.29 eV, or 20% of the largest."}, "with_the_guest_left_where_that_cut_finds_it": {"form": "in place of Co, in the outermost plane of a face that ends in Co and Si", "r²SCAN": {"site_without_the_guest": {"neighbours": "5 Si at a mean 2.24 Å and 1 Co at a mean 2.61 Å"}, "guest_off_that_site_A": 0.52, "guest_to_neighbours_A": {"Co": [2.5], "Si": [2.51, 2.56, 2.57, 2.68, 2.69]}, "largest_move_of_the_host_A": 0.7, "guest_Bader_charge_e": 1.65, "change_in_work_function_eV": -0.15, "segregation_energy_eV": -2.16}, "change_in_work_of_separation_eV_per_guest": {"r²SCAN": -1.27, "PBEsol": -1.25, "RPBE": -1.05}, "at_this_coverage": {"r²SCAN": {"J_m2": -0.22, "percent_of_the_clean_work": -6.7}}, "agreement": "The methods agree on the sign. In r²SCAN, PBEsol and RPBE it lowers the work of this parting, which isn't the easiest. They span 0.22 eV, or 17% of the largest."}, "notes_on_the_results": {"doubts": ["In r²SCAN, on the faces, the cell without the guest is magnetic, which may be an artefact.", "So its faces are metastable, and the value of a guest that disturbs them is unsure by up to about 0.6 eV."]}}, "structure": {"about": "The lowest form at the boundary, relaxed in r²SCAN, in Å, from the guest outwards. The boundary is normal to z.", "cell": [[9.397, 6.233, 0.0], [-5.638, 6.233, 0.0], [0.0, 0.0, 24.167]], "atoms": "Al 0.00 0.00 0.00; Co -1.67 -1.37 -1.27; Si -0.13 -2.51 0.13; Si 0.07 2.28 1.18; Si -1.84 0.71 1.67; Si 0.09 2.37 -1.09; Si 2.06 0.64 1.57; Si 2.02 0.76 -1.57; Si -1.88 0.89 -1.69; Si 0.12 -1.16 2.49; Si 0.15 -0.95 -2.59; Co -3.54 0.20 -0.03; Co 0.08 -3.21 -2.05; Co 3.89 0.21 -0.03; Co -1.77 -0.46 3.56; Co -1.80 -0.30 -3.59; Co 0.09 -3.43 2.14; Co -1.78 3.01 2.11; Co 1.98 -0.45 3.55; Co 1.97 2.93 2.08; Co 1.99 -0.28 -3.59; Si -3.48 -2.19 0.08; Co -1.76 3.14 -2.05; Co 1.95 3.08 -2.04; Si 1.89 4.03 0.08; Si -3.65 2.29 1.16; Si -3.65 -1.01 2.36; Si -1.78 -3.94 -1.11; Si 3.93 -2.16 0.09; Si -3.71 -0.86 -2.37; Si -3.66 2.51 -1.07; Si 3.80 -0.83 -2.40; Si -1.80 -4.06 1.19; Si -1.79 -2.62 -3.37; Si 3.87 -0.98 2.37; Si 1.98 -2.58 -3.33; Si 3.88 2.33 1.14; Si -1.78 -2.75 3.36; Si 3.86 2.51 -1.08; Si 1.97 -2.74 3.36; Si -1.77 1.81 4.11; Si 0.11 0.12 4.84; Si 0.09 0.28 -4.85; Si 0.11 3.54 3.35; Si -1.78 1.97 -4.11; Si 1.98 1.81 4.11; Co 0.09 4.78 -1.26; Si 1.97 1.97 -4.10; Si 0.10 3.65 -3.38; Co -3.62 -3.13 -2.03; Co -3.64 -3.27 2.09; Si -5.51 0.51 1.40; Si -5.50 0.67 -1.43; Co 0.11 2.38 5.31; Co 0.10 2.52 -5.32; Si 0.09 -4.29 -4.10; Si 5.71 0.62 1.52; Si 5.69 0.83 -1.54; Si -3.66 0.11 4.79; Si 1.98 5.23 2.34; Si -3.67 0.27 -4.82; Si -1.78 -1.43 -5.64; Si 0.10 -4.46 4.17; Si -1.77 -1.57 5.63; Si 1.98 -1.42 -5.64; Si 3.86 0.13 4.80; Si 1.98 -1.57 5.63; Si 3.88 0.28 -4.82; Si 3.86 3.52 3.33; Si 2.05 5.39 -2.35; Si 3.86 3.67 -3.31; Co -1.83 -6.10 0.00; Co -5.53 -0.45 3.51; Co -5.53 -0.28 -3.53; Co -1.78 -3.73 -5.32; Co 5.74 -0.28 -3.53; Co 5.75 -0.42 3.53; Co -1.78 -3.87 5.34; Co 0.10 -0.84 -6.81; Co -3.65 2.36 5.32; Co 0.10 -1.00 6.83; Co -3.66 2.52 -5.29; Si -3.65 -4.27 -4.09; Co 3.86 2.38 5.30; Co 3.86 2.53 -5.27; Si 0.10 -3.15 -6.51; Si 5.75 1.82 4.11; Si 0.11 -3.30 6.51; Si 0.11 4.68 5.61; Si -1.77 2.95 6.49; Si 1.99 2.94 6.50; Si 0.10 4.83 -5.62; Si 0.10 1.26 7.31; Si -1.78 3.09 -6.50; Si 0.11 1.41 -7.32; Si 1.99 3.09 -6.50; Co -3.67 -0.84 -6.80; Co -3.66 -0.98 6.79; Co 3.86 -0.84 -6.79; Si -1.78 -5.97 -4.80; Co 3.86 -0.98 6.79; Si -1.77 -6.12 4.81; Si -5.54 -1.41 -5.60; Si -5.54 -1.55 5.61; Si -3.66 -3.14 -6.49; Si -3.66 -3.29 6.49; Si -1.78 -0.28 -8.00; Si -1.78 -0.42 8.01; Si 1.98 -0.27 -8.00; Si 1.99 -0.42 8.01; Si -3.65 1.26 7.32; Si -3.66 1.42 -7.31; Si 3.87 1.27 7.30; Si 3.85 1.42 -7.30; Co 1.99 5.24 6.82; Co 1.98 5.39 -6.79; Co -1.77 1.83 8.56; Si -1.77 -4.83 -7.32; Co -1.78 1.97 -8.56; Co 1.99 1.81 8.56; Si 0.11 -1.99 -8.78; Si -1.79 -4.97 7.32; Co 1.99 1.97 -8.59; Si 0.11 -2.13 8.80; Co 0.11 -4.27 -8.59; Co 0.11 -4.42 8.57; Si -3.66 -2.09 8.73; Si -3.67 -1.99 -8.76; Si -5.54 -0.27 -7.99; Si -5.53 -0.42 8.01; Si 3.85 -1.98 -8.76; Si 3.86 -2.09 8.73; Si 5.74 -0.28 -8.00; Si 5.74 -0.42 8.01; Si 1.99 4.10 8.79; Si 1.99 4.25 -8.77; Si 0.18 2.38 9.73; Si 0.11 2.52 -9.75; Co -3.66 -4.26 -8.56; Co -1.79 -1.43 -9.99; Co 1.99 -1.37 -10.01; Co -1.81 -1.57 10.05; Co 2.01 -1.52 10.06; Co 5.74 1.82 8.56; Si -1.78 -3.71 -9.75; Si -1.71 -3.85 9.73; Si -1.75 0.71 10.54; Si -3.73 2.40 9.75; Si -3.66 2.56 -9.76; Si 3.78 2.40 9.75; Si -1.77 0.91 -10.55; Si 3.86 2.56 -9.76; Si 1.97 0.85 10.66; Si 1.97 0.96 -10.65; Si 0.09 -0.76 -10.93; Si 0.10 -0.95 11.00; Co 0.07 4.66 10.05; Co 0.09 4.80 -9.99; Co -1.78 2.98 10.82; Si -3.64 -0.69 -10.90; Co -5.53 -1.37 -10.01; Co -5.51 -1.52 10.06; Si 3.87 -0.69 -10.90; Si -3.66 -0.79 11.00; Si 3.86 -0.79 11.00; Co -3.66 -3.25 10.82; Si 5.76 0.71 10.54; Si -5.55 0.85 10.66; Si 5.75 0.91 -10.55; Si -5.55 0.96 -10.65; Co 0.03 1.35 12.06; Si 1.98 5.28 11.00; Si 1.97 5.47 -10.93; Si -1.90 -2.48 -12.00; Si 2.11 -2.45 -12.00; Si -0.02 3.75 -12.00; Co -3.60 1.41 -12.06; Co 3.92 1.41 -12.06; Co -1.85 -4.88 12.06; Si 3.99 3.78 -12.00"}, "run_times": ["relaxations with the learned potential PET-MAD, which propose the guest's sites, 3 runs (96 to 180 atoms): 54 to 409 s each on 16 vCPUs (AMD EPYC).", "r²SCAN relaxation, 13 runs (96 to 180 atoms): 70 to 397 s each on 8 vCPUs (AMD EPYC).", "r²SCAN single point, with a search for lower electronic states, in the DFT code, 2 runs (96 atoms): 477 to 515 s each on 8 vCPUs (AMD EPYC).", "PBEsol stresses of the perfect crystal, for its lattice, in the DFT code (3 atoms): 6 s on 16 vCPUs (AMD EPYC).", "PBEsol single point, with a search for lower electronic states, in the DFT code, 2 runs (96 atoms): 176 to 235 s each on 8 vCPUs (AMD EPYC).", "RPBE stresses of the perfect crystal, for its lattice, in the DFT code (3 atoms): 6 s on 16 vCPUs (AMD EPYC).", "RPBE single point, with a search for lower electronic states, in the DFT code, 2 runs (96 atoms): 163 to 281 s each on 8 vCPUs (AMD EPYC).", "r²SCAN single point, with a search for lower electronic states, in the DFT code, 11 runs (180 atoms): 58 to 111 s each on one H200.", "r²SCAN single point, with a search for lower electronic states, in the DFT code, 2 runs (180 atoms): 73 to 98 s each on one H100.", "PBEsol single point, with a search for lower electronic states, in the DFT code (180 atoms): 25 s on one H100.", "PBEsol single point, with a search for lower electronic states, in the DFT code, 4 runs (180 atoms): 21 to 38 s each on one H200.", "RPBE single point, with a search for lower electronic states, in the DFT code, 3 runs (180 atoms): 23 to 40 s each on one H200.", "r²SCAN relaxation (180 atoms): 28 s on one H100.", "r²SCAN relaxation, 8 runs (180 atoms): 16 to 49 s each on one H200.", "RPBE single point, with a search for lower electronic states, in the DFT code, 2 runs (180 atoms): 40 to 41 s each on one H100."]}